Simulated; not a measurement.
{"formula": "Na2PaI8", "space_group": "C2/m", "property": "relaxed structure and formation energy", "method": {"name": "r²SCAN+rVV10", "program": "dft", "known_error": "On compounds of Pa to Cm in our tests, with or without rVV10, it missed over 50 measured formation enthalpies by 0.07 to 0.08 eV per atom and 147 volumes by 2.2% on average. Its competing phases and elements may have used any of our builds. Put on one zero, their energies agreed within 0.13 meV per atom in nine of ten, but about one magnetic run in fifty ended in another state."}, "notes": ["The values with spin–orbit coupling rest on a further run, with no atom moved. All the others leave it out. With Pa to Cm we haven't tested the coupling's effect on the formation energy against measurement, and it can differ much between functionals and between programs.", "The hull is built from a list of measured and predicted phases of these elements, in the same method. Most of those were relaxed by a learned potential and then loosely by DFT, which in a few left the potential's cell as it was.", "In our tests the cohesive energies of Th to Cm missed by up to 1 eV per atom.", "The states at the Fermi level are averaged over about 0.1 eV.", "A label such as I1 counts that element's sites, in the structure's order.", "The formation energy is relative to bcc Na, tetragonal Pa and solid I₂.", "Our list of phases has no other structure of this formula, so none was compared.", "Few compounds of Pa have been made, so a missing competing phase is likelier than usual.", "Protactinium has no stable isotope, so this crystal is radioactive."], "caution": "Some of these results are doubtful; see the notes after them.", "structure": {"cell": {"a": 12.884, "b": 11.711, "c": 6.647, "beta": 103.15}, "sites": [["Na", "4i", 0.2956, 0, 0.9286], ["Pa", "2a", 0, 0, 0], ["I", "4i", 0.1913, 0, 0.3398], ["I", "4i", 0.4921, 0, 0.7411], ["I", "8j", 0.1033, 0.1782, 0.8003]], "relaxed_in": "r²SCAN+rVV10", "before_relaxation": {"source": "a calculated one from the Alexandria database", "space_group": "C2/m", "cell": {"a": 13.151, "b": 12.983, "c": 6.773, "beta": 102.53}, "sites": [["Na", "4i", 0.2957, 0, 0.9231], ["Pa", "2a", 0, 0, 0], ["I", "4i", 0.1854, 0, 0.3341], ["I", "4i", 0.4968, 0, 0.744], ["I", "8j", 0.1019, 0.1622, 0.8041]]}}, "values": {"formation_energy_eV_per_atom": -1.02, "energy_above_hull_meV_per_atom": 91, "cohesive_energy_eV_per_atom": 2.91, "band_gap_eV": 0.0, "states_at_fermi_level_per_eV_per_atom": 0.05, "unenhanced_sommerfeld_coefficient_mJ_per_K2_per_mol_of_atoms": 0.11, "density_g_per_cm3": 4.39, "volume_Å3_per_atom": 44.39, "magnetic_order": "none", "formation_energy_with_spin_orbit_eV_per_atom": -1.023, "band_gap_with_spin_orbit_eV": 0.0, "states_at_fermi_level_with_spin_orbit_per_eV_per_atom": 0.05, "dimensions_of_bonding": 2, "is_polar": false, "nearest_neighbours_Å": {"Pa–I": 2.94, "Na–I": 3.07}, "neighbours": {"Na": "6 I (5 at 3.07 to 3.31 and 1 at 3.84 Å) [2 more I at 4.25 Å]", "Pa": "6 I (2 at 2.94 and 4 at 2.95 Å) [PaI₆ octahedron]", "I1": "1 Pa at 2.94 Å and 2 Na at 3.31 and 3.84 Å", "I2": "2 Na at 3.07 and 3.09 Å and 2 I at 3.26 and 3.40 Å", "I3": "1 Pa at 2.95 Å and 1 Na at 3.20 Å"}, "shortest_distances_of_other_pairs_Å": {"Na–Pa": 3.94}, "lowest_mixture_of_other_formulas": [{"formula": "NaPaI6", "space_group": "C2/c", "share_of_atoms": 0.727, "formation_energy_eV_per_atom": -1.159, "structure_is_by_analogy": true}, {"formula": "NaI", "space_group": "Fm-3m", "share_of_atoms": 0.182, "formation_energy_eV_per_atom": -1.472, "structure_is_from": "the Materials Project"}, {"formula": "I2", "share_of_atoms": 0.091}], "energy_above_that_mixture_meV_per_atom": 91}, "notes_on_the_results": {"notes": ["DFT reaches this structure both by itself and after a learned potential has taken the relaxation's first steps. No distortion of lower symmetry was looked for, except any that an order of spins or orbitals brings, so the crystal may be unstable against one.", "Through its 6 I, Na shares a face with 1 Pa, an edge with 1 Na, and corners with 2 Na (Na–I–Na 137°) and 1 Pa. Through its 6 I, Pa shares faces with 2 Na, and corners with 2 Na.", "The strongest bonds, judged by their lengths, form layers, and the shortest contact between those is I–I at 4.02 Å.", "No moments survive from a start with parallel spins.", "In our runs, under 1% of the halogen-rich crystals that began from a measured structure were metals without moments. So the real crystal may distort, split its valences or take moments, and have a gap, though HSE06 seldom opened one in such a metal's own structure."]}, "run_times": {"relaxation_and_ground_state": ["The learned potential PET-MAD, first guess at the structure, which DFT may not use (11 atoms): 11 s on 4 vCPUs (Intel Xeon).", "r²SCAN+rVV10 single point, 3 runs (11 atoms): from 27 s (40 k-points, light settings) to 36 s (24 k-points, spin-polarised) on 4 vCPUs (Intel Xeon), summing to 98 s.", "r²SCAN+rVV10 single point (11 atoms, 40 k-points, spin-polarised, light settings): 15 s on 16 vCPUs (Intel Xeon).", "r²SCAN+rVV10 relaxation, 5 runs (11 atoms): from 15 s (30 k-points, 6 steps) to 37 s (75 k-points, 9 steps) on 16 vCPUs (Intel Xeon), summing to 2.3 min.", "r²SCAN+rVV10 single point with band energies (11 atoms, 90 k-points, bands at 162 k-points): 43 s on 16 vCPUs (Intel Xeon).", "r²SCAN+rVV10 single point with density of states (11 atoms, 45 k-points, 360-point k-mesh for the density of states): 9 s on 16 vCPUs (AMD EPYC).", "r²SCAN+rVV10+SOC single point with density of states (11 atoms, 45 k-points, 360-point k-mesh for the density of states): 31 s on 16 vCPUs (AMD EPYC).", "Together these used 70 vCPU-minutes."]}}